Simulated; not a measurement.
{"formula": "Hf4SnGe", "space_group": "P4/mcc", "property": "plasma frequency and Fermi velocity", "method": {"name": "r²SCAN", "program": "The DFT code and BoltzTraP2 26.3.1", "known_error": "In our tests on 28 metals, its plasma frequencies missed the measured ones by 13% in the median and were mostly too high, most of all in the magnets Fe and FeSn, at 1.7 and 2.6 times the measured."}, "notes": ["BoltzTraP2 interpolated the bands from 9744 irreducible k-points. The sums over the Fermi surface are at 300 K, without spin–orbit coupling. The plasma frequency is Drude's, unscreened. All electrons are taken to have one mean free path λ, which isn't calculated. Correlations that make electrons heavier are left out."], "structure": {"cell": {"a": 6.73, "c": 5.466}, "sites": [["Hf", "8m", 0.1625, 0.3571, 0], ["Sn", "2a", 0, 0, 0.25], ["Ge", "2c", 0.5, 0.5, 0.25]], "relaxed_in": "r²SCAN", "starting_structure": "a calculated one from the Alexandria database"}, "values": {"plasma_frequency_eV": 3.37, "rms_fermi_velocity_1e5_m_per_s": 5.0, "resistivity_times_mean_free_path_1e-16_ohm_m2": 23.2, "lowest_plasma_frequency_eV": 2.6, "highest_plasma_frequency_eV": 4.54, "resistivity_times_mean_free_path_along_best_axis_1e-16_ohm_m2": 13.8, "resistivity_times_mean_free_path_along_worst_axis_1e-16_ohm_m2": 35.3}, "ground_state": {"method": "r²SCAN", "program": "dft", "energy_above_hull_meV_per_atom": 52, "magnetic_order": "none"}, "notes_on_the_results": {"notes": ["The plasma frequency is 2.60 eV in the ab plane and 4.54 along c, with a root mean square of 3.37. On their own k-mesh, these sums have 0.36 states per eV and atom at the Fermi level.", "The resistivity times λ is 35.3 × 10⁻¹⁶ Ω m² in the ab plane and 13.8 along c, with a harmonic mean of 23.2."]}, "run_times": {"this_property": ["r²SCAN single point with band energies (12 atoms, 160 k-points, bands at 42 k-points): 37 s on 4 vCPUs (Intel Xeon).", "r²SCAN single point with band energies, 19 runs (12 atoms, 160 k-points): from 14 s (bands at 90 k-points) to 2.1 min (bands at 1,375 k-points) on 16 vCPUs, summing to 23 min.", "BoltzTraP2, band interpolation and Boltzmann transport, 5 runs (12 atoms, 10 bands): from 3 s (42 irreducible k-points) to 13 s (1,375 irreducible k-points) on 4 vCPUs (AMD EPYC), summing to 28 s.", "BoltzTraP2, band interpolation and Boltzmann transport, 2 runs (12 atoms, 10 bands): 55 s (3,570 irreducible k-points) and 11 min (9,744 irreducible k-points) on 32 vCPUs (AMD EPYC).", "Together these used 13 vCPU-hours."]}}